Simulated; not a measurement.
{"formula": "MnCu4Zn7", "space_group": "P-1", "property": "plasma frequency and Fermi velocity", "method": {"name": "r²SCAN", "program": "The DFT code and BoltzTraP2 26.3.1", "known_error": "In our tests on 28 metals, its plasma frequencies missed the measured ones by 13% in the median and were mostly too high, most of all in the magnets Fe and FeSn, at 1.7 and 2.6 times the measured."}, "notes": ["BoltzTraP2 interpolated the bands from 7646 irreducible k-points. The sums over the Fermi surface are at 300 K, without spin–orbit coupling. The plasma frequency is Drude's, unscreened. All electrons are taken to have one mean free path λ, which isn't calculated. Correlations that make electrons heavier are left out.", "These are the figures of the magnetic order that is given, and can change much with that order.", "The remaining notes are on the crystal's structure and ground state.", "A non-collinear magnetic order, of which none was calculated, may be lower.", "r²SCAN can give a metal moments that are too large, or that the real one lacks, and can choose the wrong order."], "structure": {"cell": {"a": 4.616, "b": 5.266, "c": 6.6, "alpha": 78.49, "beta": 83.64, "gamma": 89.84}, "sites": [["Mn", "1a", 0, 0, 0], ["Cu", "2i", 0.1081, 0.6669, 0.3338], ["Cu", "2i", 0.3906, 0.0815, 0.6682], ["Zn", "1c", 0, 0.5, 0], ["Zn", "2i", 0.1218, 0.1616, 0.3418], ["Zn", "2i", 0.3764, 0.5845, 0.6577], ["Zn", "2i", 0.4955, 0.751, 0.008]], "relaxed_in": "r²SCAN", "starting_structure": "a calculated one from the Alexandria database"}, "values": {"plasma_frequency_eV": 4.39, "rms_fermi_velocity_1e5_m_per_s": 6.09, "resistivity_times_mean_free_path_1e-16_ohm_m2": 16.8, "lowest_plasma_frequency_eV": 3.88, "highest_plasma_frequency_eV": 4.79, "resistivity_times_mean_free_path_along_best_axis_1e-16_ohm_m2": 14.9, "resistivity_times_mean_free_path_along_worst_axis_1e-16_ohm_m2": 20.3}, "ground_state": {"method": "r²SCAN", "program": "dft", "energy_above_hull_meV_per_atom": 55, "magnetic_order": "antiferromagnetic"}, "notes_on_the_results": {"notes": ["The plasma frequency is 4.79 eV at 14° from c, 4.46 at 19° from [1−10] and 3.88 at 17° from [110], with a root mean square of 4.39. On their own k-mesh, these sums have 0.26 states per eV and atom at the Fermi level.", "The resistivity times λ is 14.9 × 10⁻¹⁶ Ω m² at 15° from c, 16.0 at 22° from [1−10] and 20.3 at 18° from [110], with a harmonic mean of 16.8."]}, "run_times": {"this_property": ["r²SCAN single point with band energies, 42 runs (24 atoms, 320 k-points, spin-polarised): from 75 s (bands at 194 k-points) to 3.8 min (bands at 332 k-points) on 16 vCPUs, summing to 1.8 h.", "BoltzTraP2, band interpolation and Boltzmann transport, 4 runs (24 atoms): from 5 s (16 bands, 141 irreducible k-points) to 51 s (18 bands, 2,836 irreducible k-points) on 4 vCPUs (AMD EPYC), summing to 78 s.", "BoltzTraP2, band interpolation and Boltzmann transport (24 atoms, 18 bands, 7,646 irreducible k-points): 2.7 min on 32 vCPUs (AMD EPYC).", "Together these used 31 vCPU-hours."]}}